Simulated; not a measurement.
{"formula": "Cu2GaAlO2(AsO4)2", "space_group": "P2_1", "property": "altermagnetism and spin splitting", "method": {"name": "r²SCAN+U (U = 3 eV on Cu)", "program": "dft", "known_error": "Its classing of a given order agreed with a second analysis for all 137 antiferromagnets in our tests, and r²SCAN overstated the largest splitting by 40% in the one metal that we set against photoemission (Yang et al., arXiv:2405.12575)."}, "notes": ["These values belong to the calculated collinear order, which may well not be the real one, and another order would have others.", "The remaining notes are on the crystal's structure and ground state.", "In our tests on ten oxides and oxychlorides of divalent Cu, the gap in r²SCAN with a U missed measured ones by 0.4 eV on average, and was from 1.0 too narrow to 0.4 too wide.", "r²SCAN+U can choose the wrong magnetic order, or give one to a crystal that really has none."], "caution": "Some of these results are doubtful; see the notes after them.", "structure": {"cell": {"a": 5.681, "b": 10.254, "c": 7.366, "beta": 100.21}, "sites": [["Cu", "2a", 0.1614, 0, 0.4639], ["Cu", "2a", 0.3393, 0.28, 0.5402], ["Ga", "2a", 0.1872, 0.8176, 0.1428], ["Al", "2a", 0.3114, 0.4647, 0.8558], ["As", "2a", 0.1722, 0.75, 0.7217], ["As", "2a", 0.3237, 0.5289, 0.2737], ["O", "2a", 0.0174, 0.4223, 0.7605], ["O", "2a", 0.0923, 0.1802, 0.3788], ["O", "2a", 0.1191, 0.8479, 0.8928], ["O", "2a", 0.1249, 0.6469, 0.1942], ["O", "2a", 0.2073, 0.4447, 0.4324], ["O", "2a", 0.2939, 0.8327, 0.5639], ["O", "2a", 0.361, 0.6298, 0.8078], ["O", "2a", 0.3746, 0.4375, 0.0956], ["O", "2a", 0.4114, 0.0992, 0.6273], ["O", "2a", 0.4931, 0.8639, 0.2378]], "relaxed_in": "r²SCAN+U (U = 3 eV on Cu)", "starting_structure": "a calculated one from the Materials Project"}, "values": {"is_altermagnet": true, "largest_spin_moment_within_a_sphere_μB": 0.74, "wave_type": "d", "mean_splitting_in_the_top_1_eV_of_filled_states_eV": 0.008, "mean_splitting_in_the_bottom_1_eV_of_empty_states_eV": 0.001, "largest_splitting_in_those_filled_states_eV": 0.054, "is_clearly_below_other_sorts_of_order": false, "best_other_order_less_best_altermagnet_meV_per_magnetic_atom": 0.0}, "ground_state": {"method": "r²SCAN+U", "program": "dft", "energy_above_hull_meV_per_atom": 0, "magnetic_order": "antiferromagnetic"}, "notes_on_the_results": {"notes": ["In the calculated order, spins are opposed in all of the Cu1–Cu2 pairs at 3.06 Å and in none at 3.63 Å. An element's sites are numbered as they come in the structure. The real crystal's pattern can be another.", "It is an altermagnet, of d-wave type. No translation or inversion takes one spin's atoms to the other's, but a twofold screw rotation does. So the two spins' bands are split, with a sign that changes across two surfaces through Γ. Of the orders that were searched, the best that isn't an altermagnet lies within 0.5 meV per Cu of it, which is too close to rank. That compares the best order of each sort on the structure and k-points of the search's rougher runs, and so leaves out what each gains by relaxing. An order that alternates from cell to cell is no altermagnet. For each of the 7 distinct ways to double the cell, the one that is most like this order was also run, with no atom moved from this order's own relaxed structure. The lowest of those, which alternates across the (1 0 −1) planes, lies within 0.5 meV per Cu of it, which is too close to rank. The energy that is given for the best other order counts the lowest of the doubled cells too.", "The splittings leave out spin–orbit coupling, and are between each band and the same band of the other spin at its k-point. A mean splitting is over a mesh of 251 k-points that is skewed to keep off the planes where symmetry allows no splitting. The largest splitting found in the top 1 eV of the filled states is 0.054 eV, between −0.80 and −0.74 eV from the valence top, at a point near k = (0.3, 0.17, 0.05). Bands are paired in order of energy, which understates a splitting where they cross. Here k is in the reciprocal axes of the conventional cell."]}, "run_times": {"this_property": ["r²SCAN+U single point with band energies (32 atoms, 90 k-points, bands at 125 k-points, spin-polarised): 2.5 min on 16 vCPUs (AMD EPYC).", "r²SCAN+U single point, 8 runs (spin-polarised): from 39 s (32 atoms, 48 k-points) to 78 s (64 atoms, 24 k-points) on 16 vCPUs (AMD EPYC), summing to 7.7 min.", "Together these used 2.7 vCPU-hours."]}}